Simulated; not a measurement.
{"formula": "Cr3Pt5", "space_group": "Cmmm", "property": "plasma frequency and Fermi velocity", "method": {"name": "r²SCAN", "program": "The DFT code and BoltzTraP2 26.3.1", "known_error": "In our tests on 28 metals, its plasma frequencies missed the measured ones by 13% in the median and were mostly too high, most of all in the magnets Fe and FeSn, at 1.7 and 2.6 times the measured."}, "notes": ["BoltzTraP2 interpolated the bands from 5219 irreducible k-points. The sums over the Fermi surface are at 300 K, without spin–orbit coupling. The plasma frequency is Drude's, unscreened. All electrons are taken to have one mean free path λ, which isn't calculated. Correlations that make electrons heavier are left out.", "These are the figures of the magnetic order that is given, and can change much with that order.", "The remaining notes are on the crystal's structure and ground state.", "r²SCAN puts the magnetic metals Cr, Fe and Co too low in energy beside many of their compounds, so one that has been made can seem unstable, most of all where that element is among its competing phases.", "r²SCAN can give a metal moments that are too large, or that the real one lacks, and can choose the wrong order.", "r²SCAN's large moments on Cr made several metals' volumes over 5% too large in our tests."], "values": {"plasma_frequency_eV": 4.6, "rms_fermi_velocity_1e5_m_per_s": 3.75, "resistivity_times_mean_free_path_1e-16_ohm_m2": 9.87, "lowest_plasma_frequency_eV": 4.46, "highest_plasma_frequency_eV": 4.76, "resistivity_times_mean_free_path_along_best_axis_1e-16_ohm_m2": 9.53, "resistivity_times_mean_free_path_along_worst_axis_1e-16_ohm_m2": 10.4, "spin_polarisation_of_current_percent": -1}, "structure": {"cell": {"a": 7.766, "b": 7.704, "c": 3.902}, "sites": [["Cr", "2a", 0, 0, 0], ["Cr", "4h", 0.2548, 0, 0.5], ["Pt", "2b", 0.5, 0, 0], ["Pt", "4e", 0.25, 0.25, 0], ["Pt", "4j", 0, 0.2399, 0.5]], "relaxed_in": "r²SCAN", "starting_structure": "a calculated one from the Alexandria database"}, "ground_state": {"method": "r²SCAN", "program": "dft", "energy_above_hull_meV_per_atom": 27, "magnetic_order": "ferrimagnetic"}, "notes_on_the_results": {"notes": ["The plasma frequency is 4.76 eV along a, 4.59 along c and 4.46 along b, with a root mean square of 4.60.", "The resistivity times λ is 9.53 × 10⁻¹⁶ Ω m² along c, 9.72 along a and 10.4 along b, with a harmonic mean of 9.87.", "The mean plasma frequency is 3.23 eV for the majority spin and 3.28 eV for the minority spin, which add in squares. In these sums the two spins have 0.54 and 0.30 states per eV and atom, with root-mean-square velocities of 3.30 and 4.44 × 10⁵ m/s. With one relaxation time, the current's spin polarisation is 1%, in favour of the minority spin."]}, "run_times": {"this_property": ["r²SCAN single point with band energies, 22 runs (8 atoms, 800 k-points, spin-polarised): from 14 s (bands at 283 k-points) to 53 s (bands at 522 k-points) on 16 vCPUs, summing to 9.7 min.", "BoltzTraP2, band interpolation and Boltzmann transport, 4 runs (8 atoms, 17 bands): from 8 s (111 irreducible k-points) to 33 s (1,884 irreducible k-points) on 4 vCPUs (Intel Xeon), summing to 71 s.", "BoltzTraP2, band interpolation and Boltzmann transport (8 atoms, 17 bands, 5,219 irreducible k-points): 96 s on 32 vCPUs (AMD EPYC).", "Together these used 3.5 vCPU-hours."]}}